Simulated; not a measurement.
{"formula": "EuI2", "space_group": "P2_1/c", "property": "magnetic ordering temperature, exchange couplings and magnons", "method": {"name": "r²SCAN+U (U = 5.4 eV on Eu) linear response, with a classical Monte Carlo", "program": "The DFT code and UppASD 6.0.2", "known_error": "It gave 0.5 to 2.9 times the measured one, and came within a quarter for none."}, "notes": ["These values belong to the calculated collinear order, which may well not be the real one, and another order would have others.", "The spins are turned slightly, with all the electrons free to relax, and the energy is mapped on E = −Σ J e·e over pairs of unit vectors, so a positive J favours parallel spins.", "The model leaves out anisotropy, which can hold a collinear order against a small gain.", "The Curie–Weiss temperature is much rougher than an ordering temperature, and can have the wrong sign where couplings compete.", "A coupling's neighbours are the number of such pairs that an atom of its first site has, on average.", "With the same couplings, quantum spins S would have mean-field and Curie–Weiss temperatures (S + 1)/S times as large as these classical ones.", "The model leaves out the spins' dipolar energy, which matters where they order at a few kelvin.", "With a U the couplings and magnons may still be too strong. Classical spins order too low, which can hide that in the temperature.", "The values leave out spin–orbit coupling.", "The remaining notes are on the crystal's structure and ground state.", "r²SCAN can make the volume of a compound of divalent Eu 5% too small.", "r²SCAN puts europium's filled 4f states too high, so the real gap may be much wider than r²SCAN's.", "With spin–orbit coupling a gap in r²SCAN+rVV10 is usually too narrow, so it needn't be nearer the real one than the gap without.", "r²SCAN+rVV10 can choose the wrong magnetic order, or give one to a crystal that really has none."], "caution": "Some of these results are doubtful; see the notes after them.", "structure": {"cell": {"a": 7.501, "b": 8.219, "c": 7.823, "beta": 97.83}, "sites": [["Eu", "4e", 0.2106, 0.055, 0.3079], ["I", "4e", 0.0816, 0.7266, 0.5033], ["I", "4e", 0.4008, 0.1072, 0.7172]], "relaxed_in": "r²SCAN+rVV10", "starting_structure": "a measured one from the Crystallography Open Database"}, "values": {"curie_temperature_K": null, "mean_field_temperature_K": null, "curie_weiss_temperature_K": 0.63, "model_keeps_the_order": false, "magnon_bandwidth_meV": null, "mean_spins_with_what_they_induce_μB": {"Eu": 7.0}, "chief_couplings": [{"pair": "Eu–Eu", "distance_Å": 4.73, "neighbours": 1, "J_meV": 0.11}, {"pair": "Eu–Eu", "distance_Å": 5.06, "neighbours": 2, "J_meV": 0.13}, {"pair": "Eu–Eu", "distance_Å": 5.19, "neighbours": 2, "J_meV": 0.15}, {"pair": "Eu–Eu", "distance_Å": 5.46, "neighbours": 1, "J_meV": 0.21}, {"pair": "Eu–Eu", "distance_Å": 6.13, "neighbours": 2, "J_meV": -0.25}, {"pair": "Eu–Eu", "distance_Å": 6.36, "neighbours": 2, "J_meV": -0.14}]}, "measured": ["Measured: Curie-Weiss temperature 5 K (monoclinic)."], "ground_state": {"method": "r²SCAN+rVV10", "program": "dft", "energy_above_hull_meV_per_atom": 0, "magnetic_order": "ferromagnetic"}, "notes_on_the_results": {"notes": ["Europium's couplings are weak, so they can be sensitive to the PAW data, to the U, and to the orbitals on which that acts, which here are orthogonalised pseudo-atomic ones.", "In this calculation it is an insulator.", "All of one atom's couplings add up to: Eu +0.16 meV. The model fades them out between 7 and 14 Å, and each sum is of the faded ones, though the chief couplings are given whole. Couplings that aren't listed change these sums markedly.", "Cooled in UppASD, the model ends in a spiral with a period of about 14 Å, 0.42 meV per spin below this order. That gain is 83.9% of the cooled state's energy. In that state the Eu–Eu pairs at 6.13 Å that are parallel in this order have a mean cosine of −0.87, and the Eu–Eu pairs at 6.36 Å that are parallel in this order have a mean cosine of +0.18.", "In a classical Monte Carlo (UppASD) the cooled state orders at 2.2 K, against 3.9 K in mean field. Since that state isn't the collinear order that was calculated, neither of its temperatures is given as a value. Couplings from small turns may not hold so far from the calculated order, so they suggest only that turning some spins would lower it.", "The response is on a k-mesh of 40 points, with a smearing of 0.05 eV."]}, "run_times": {"this_property": ["r²SCAN+U single point (12 atoms, 36 k-points, spin-polarised, light settings): 42 s on 4 vCPUs (Intel Xeon).", "r²SCAN+U single point with exchange couplings (12 atoms, 40 k-points, spin-polarised): 11 min on 8 vCPUs (Intel Xeon).", "UppASD, classical Heisenberg Monte Carlo temperature scan with the model's ground state (4 spins and 194 couplings per cell, supercells of some thousands of spins): 3.3 min on 2 vCPUs (AMD EPYC).", "Together these used 94 vCPU-minutes."]}}